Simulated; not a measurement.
{"formula": "Mn2O3(OH)", "space_group": "Pmc2_1", "property": "band gap", "method": {"name": "HSE06, without phonons or spin–orbit coupling", "program": "dft", "known_error": "In our tests on 44 magnetic insulators of 3d metals, HSE06 missed the measured gap, mostly an edge of absorption, by 0.7 eV on average, and was usually too wide."}, "notes": ["HSE06's band edges were sought on its k-mesh, at points where the ground state's bands lie at or near their edges, and where its own levels pointed to a narrower gap. So a place that symmetry doesn't fix is usually taken from those bands, and is only rough.", "Excitations within a partly filled d shell can absorb light far below this gap.", "Coordinates of k are in the reciprocal axes of the conventional cell.", "The remaining notes are on the crystal's structure and ground state.", "r²SCAN+U can choose the wrong magnetic order, or give one to a crystal that really has none."], "structure": {"cell": {"a": 2.87, "b": 4.472, "c": 10.158}, "sites": [["Mn", "2a", 0, 0.2365, 0], ["Mn", "2b", 0.5, 0.2178, 0.2713], ["O", "2a", 0, 0.0245, 0.697], ["O", "2a", 0, 0.4534, 0.3276], ["O", "2b", 0.5, 0.0219, 0.9205], ["O", "2b", 0.5, 0.4085, 0.1018], ["H", "2a", 0, 0.2357, 0.7276]], "relaxed_in": "r²SCAN+U (U = 1.7 eV on Mn)", "starting_structure": "a calculated one from the Alexandria database"}, "values": {"band_gap_eV": 2.99, "gap_type": "indirect", "valence_top_at": "zone-boundary point k = (0, 0.5, 0.5)", "conduction_bottom_at": "near k = (0.32, 0.23, 0.5)", "least_direct_gap_eV": 3.23, "least_direct_gap_at": "zone-boundary point k = (0, 0.5, 0.5)", "sizes_of_the_largest_moments_within_atomic_spheres_μB": {"Mn": 3.3}}, "ground_state": {"method": "r²SCAN+U", "program": "dft", "energy_above_hull_meV_per_atom": 6, "band_gap_eV": 1.71, "magnetic_order": "antiferromagnetic"}, "run_times": {"this_property": ["HSE06 single point with band energies (14 atoms, 64 k-points, bands at 5 k-points, spin-polarised): 34 s on 16 vCPUs (Intel Xeon)."]}}